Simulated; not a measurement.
{"formula": "CaSc4Ir5", "space_group": "P4/mmm", "property": "relaxed structure and formation energy", "method": {"name": "r²SCAN", "program": "our DFT code", "known_error": "On alloys and other crystals with few anions or none in our tests, it missed measured formation enthalpies by 0.05 eV per atom and volumes by 1.5% on average. Its competing phases and elements may have used any of our builds. Put on one zero, their energies agreed within 0.13 meV per atom in nine of ten, but about one magnetic run in fifty ended in another state."}, "notes": ["A learned potential took the relaxation's first steps, and DFT finished it. No distortion of lower symmetry was looked for, except any that an order of spins or orbitals brings, so the crystal may be unstable against one.", "The values with spin–orbit coupling rest on a further run, with no atom moved. All the others leave it out. In our tests on six compounds, our DFT code and VASP differed by 0.01 eV per atom on average in the coupling's effect on the formation energy.", "The hull is built from a list of measured and predicted phases of these elements, in the same method. Most of those were relaxed by a learned potential and then loosely by DFT, which in a few left the potential's cell as it was.", "In our tests the cohesive energies of 22 transition metals missed by 0.4 eV per atom on average, and a compound carries its elements' errors in proportion.", "The states at the Fermi level are averaged over about 0.1 eV.", "A label such as Sc1 counts that element's sites, in the structure's order.", "The formation energy is relative to fcc Ca, hcp Sc (ferromagnetic in r²SCAN, unlike the real metal; the moments lower that metal by about 40 meV per Sc atom) and fcc Ir.", "Our list of phases has no other structure of this formula, so none was compared."], "structure": {"cell": {"a": 3.22, "c": 16.516}, "sites": [["Ca", "1a", 0, 0, 0], ["Sc", "2g", 0, 0, 0.2062], ["Sc", "2g", 0, 0, 0.4023], ["Ir", "1d", 0.5, 0.5, 0.5], ["Ir", "2h", 0.5, 0.5, 0.1179], ["Ir", "2h", 0.5, 0.5, 0.3074]], "relaxed_in": "r²SCAN", "before_relaxation": {"source": "a calculated one from the Alexandria database", "space_group": "P4/mmm", "cell": {"a": 3.19, "c": 17.15}, "sites": [["Ca", "1a", 0, 0, 0], ["Sc", "2g", 0, 0, 0.2074], ["Sc", "2g", 0, 0, 0.4026], ["Ir", "1d", 0.5, 0.5, 0.5], ["Ir", "2h", 0.5, 0.5, 0.1185], ["Ir", "2h", 0.5, 0.5, 0.3075]]}}, "values": {"formation_energy_eV_per_atom": -0.945, "energy_above_hull_meV_per_atom": 44, "cohesive_energy_eV_per_atom": 6.33, "band_gap_eV": 0.0, "states_at_fermi_level_per_eV_per_atom": 0.24, "unenhanced_sommerfeld_coefficient_mJ_per_K2_per_mol_of_atoms": 0.57, "density_g_per_cm3": 11.45, "volume_Å3_per_atom": 17.13, "magnetic_order": "none", "formation_energy_with_spin_orbit_eV_per_atom": -0.922, "band_gap_with_spin_orbit_eV": 0.0, "states_at_fermi_level_with_spin_orbit_per_eV_per_atom": 0.25, "dimensions_of_bonding": 3, "is_polar": false, "nearest_neighbours_Å": {"Sc–Ir": 2.7, "Ca–Ir": 3.0}, "neighbours": {"Ca": "8 Ir at 3.00 Å and 4 Ca at 3.22 Å", "Sc1": "8 Ir (4 at 2.70 and 4 at 2.82 Å) and 5 Sc (4 at 3.22 and 1 at 3.24 Å)", "Sc2": "8 Ir (4 at 2.76 and 4 at 2.79 Å) and 6 Sc (4 at 3.22, 1 at 3.23 and 1 at 3.24 Å)", "Ir1": "8 Sc at 2.79 Å and 6 Ir (2 at 3.18 and 4 at 3.22 Å)", "Ir2": "4 Sc at 2.70 Å, 4 Ca at 3.00 Å and 5 Ir (1 at 3.13 and 4 at 3.22 Å)", "Ir3": "8 Sc (4 at 2.76 and 4 at 2.82 Å) and 6 Ir (1 at 3.13, 1 at 3.18 and 4 at 3.22 Å)"}, "shortest_distances_of_other_pairs_Å": {"Ca–Sc": 3.41}, "lowest_mixture_of_other_formulas": [{"formula": "ScIr", "space_group": "Pm-3m", "share_of_atoms": 0.8, "formation_energy_eV_per_atom": -1.122, "structure_is_from": "the Materials Project"}, {"formula": "CaIr2", "space_group": "P6_3/mmc", "share_of_atoms": 0.113, "formation_energy_eV_per_atom": -0.545, "structure_is_by_analogy": true}, {"formula": "Ca5Ir2", "space_group": "C2/c", "share_of_atoms": 0.087, "formation_energy_eV_per_atom": -0.347, "structure_is_from": "Alexandria"}], "energy_above_that_mixture_meV_per_atom": 44}, "notes_on_the_results": {"notes": ["No lower state came from starting with parallel spins."]}, "run_times": {"relaxation_and_ground_state": ["The learned potential PET-MAD, first guess at the structure, which DFT may not use (10 atoms): 16 s on 4 vCPUs (AMD EPYC).", "Our DFT code, r²SCAN single point, 5 runs (10 atoms): from 11 s (256 k-points, light settings) to 20 s (256 k-points, spin-polarised, light settings) on 4 vCPUs (AMD EPYC), summing to 83 s.", "Our DFT code, r²SCAN relaxation, 2 runs (10 atoms): 8 s (256 k-points, 5 steps) and 10 s (484 k-points, 4 steps) on 16 vCPUs (AMD EPYC).", "Our DFT code, r²SCAN single point with band energies (10 atoms, 288 k-points, bands at 145 k-points): 12 s on 16 vCPUs (AMD EPYC).", "Our DFT code, r²SCAN single point with density of states (10 atoms, 100 k-points, 800-point k-mesh for the density of states): 21 s on 4 vCPUs (AMD EPYC).", "Our DFT code, r²SCAN+SOC single point with density of states (10 atoms, 100 k-points, 800-point k-mesh for the density of states): 26 s on 16 vCPUs (AMD EPYC).", "Together these used 23 vCPU-minutes."]}}